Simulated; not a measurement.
{"formula": "InZrTaO6", "space_group": "P-31c", "property": "Bader charges", "method": {"name": "r²SCAN, with Bader's analysis of the density", "program": "our DFT code", "known_error": "In our tests on over 100 crystals, our DFT code's and VASP's mean charges of an element differed by 0.01 e in the median, and by about 0.3 e at most, in perchlorates, where our DFT code's match a calculation with all the electrons."}, "notes": ["A Bader charge is not an oxidation state: in a salt it's usually smaller, and in an alloy it also counts how the atoms share the space.", "Our own script averages the atoms' charges, and gives any maximum of the density on a bond between two like atoms of a non-metal or metalloid to those atoms.", "The values leave out spin–orbit coupling.", "The remaining notes are on the crystal's structure and ground state.", "In a wide-gap oxide of Ti, V, Nb, Ta, Mo or W, the gap in r²SCAN is typically 0 to 15% below the measured edge of absorption, by our tests."], "values": {"mean_charges_e": {"In": 2.06, "Zr": 2.66, "Ta": 3.0, "O": -1.29}, "mean_basin_volumes_Å3": {"In": 12.1, "Zr": 10.1, "Ta": 9.0, "O": 13.4}}, "structure": {"cell": {"a": 5.332, "c": 9.08}, "sites": [["In", "2b", 0, 0, 0], ["Zr", "2c", "1/3", "2/3", 0.25], ["Ta", "2d", "2/3", "1/3", 0.25], ["O", "12i", 0.0154, 0.3545, 0.6329]], "relaxed_in": "r²SCAN", "starting_structure": "a calculated one from the Alexandria database"}, "ground_state": {"method": "r²SCAN", "program": "our DFT code", "energy_above_hull_meV_per_atom": 106, "magnetic_order": "none"}, "run_times": {"this_property": ["Our DFT code, r²SCAN single point with Bader charges (18 atoms, 196 k-points): 21 s on 4 vCPUs (AMD EPYC)."]}}